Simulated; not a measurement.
{"formula": "Na2Ti2Sb2O", "space_group": "I4/mmm", "property": "sound speeds, the Debye temperature, and rough estimates of the thermal conductivity", "method": {"name": "Christoffel's equation for sound, starting from the crystal as relaxed in PBEsol", "program": "dft", "run_in": "PBEsol", "by_quantity": ["Debye temperature, longitudinal speed of sound, transverse speed of sound: PBEsol, from the elastic constants"], "in_general": "The elastic constants, from strained cells in the ground state's own method, give the speeds and the Debye temperature. Cahill's model gives the conductivity of a glass, and Slack's formula a rough one for the crystal, with no scattering calculated and the anharmonicity guessed from Poisson's ratio. In our test on 51 measured crystals, with r²SCAN's elastic constants, Slack's was typically off by a factor of 2.6, either way. The ground state's own program gives the stresses. Our own scripts fit the elastic constants to them, and apply the published formulas.", "caveats": ["The ground state's runs didn't search the filling of the open d or f shell, so a state of lower energy, perhaps with a gap, may have been missed."]}, "structure": {"cell": {"a": 4.088, "c": 16.7}, "sites": [["Na", "4e", 0, 0, 0.1841], ["Ti", "4c", 0, 0.5, 0], ["Sb", "4e", 0, 0, 0.3795], ["O", "2a", 0, 0, 0]], "relaxed_in": "PBEsol", "starting_structure": "a measured one from the Crystallography Open Database"}, "values": {"longitudinal_sound_speed_of_a_polycrystal_in_km/s": 4.35, "shear_sound_speed_of_a_polycrystal_in_km/s": 2.27, "Debye_mean_of_the_sound_speeds_in_km/s": 2.52, "highest_sound_speed_in_any_direction_in_km/s": 5.31, "lowest_sound_speed_in_any_direction_in_km/s": 1.66, "acoustic_impedance_of_a_polycrystal_in_MRayl": 20.7, "Debye_temperature_from_the_elastic_constants_in_K": 276, "least_lattice_thermal_conductivity_at_300_K_by_Cahill's_model_in_W/(m_K)": 0.63, "lattice_thermal_conductivity_at_300_K_by_Slack's_formula_in_W/(m_K)": null}, "notes_on_the_results": {"notes": ["Sound, from the elastic constants by the DFT code's PBEsol: in a polycrystal 4.35 km/s lengthwise and 2.27 in shear, from a bulk modulus of 57.3 GPa, a shear modulus of 24.6 GPa and a density of 4.77 g/cm³. Its acoustic impedance is 20.7 MRayl.", "The three waves' speeds in km/s are 4.79, 2.82 and 2.31 along a; 3.54, 2.31 and 2.31 along c. Over all directions they range from 1.66 to 5.31.", "Debye temperature: 276 K, from a mean speed of 2.52 km/s, which is over the single crystal's directions and weights the slowest waves most.", "Cahill's model gives 0.63 W/(m K) at 300 K for the conductivity that its lattice would have as a glass, which is roughly the least that it could have.", "In PBEsol it is a metal, whose electrons carry and scatter heat, so Slack's estimate is left out."]}, "run_times": {"this_calculation": ["PBEsol relaxation in a fixed cell for the elastic constants, 10 runs (14 atoms, 1,008 k-points, spin-polarised): from 1.8 min (1 step) to 10 min (5 steps) on 16 vCPUs, summing to 48 min."]}}